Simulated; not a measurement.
{"material": "amorphous B₆₆H₂₁C₈N₅ at 2.464 g/cm³", "family": "covalent amorphous films", "design": {"base": "B", "second": "C", "second_percent": 8, "third": "N", "third_percent": 5, "fourth": "H", "fourth_percent": 21, "packing": 104}, "nominal_atomic_percent": {"B": 66.0, "C": 8.0, "H": 21.0, "N": 5.0}, "method": "One cell of this glass, which learned potentials quenched from the melt and DFT then relaxed. One cell's values scatter about the glass's. Springs hindered gas molecules from forming while it was hot, and where there is Si they also hinder any O from bonding to C or H. The density is an input. So fast a quench leaves far more dangling bonds than a real film has, and the composition may really crystallise or unmix. VASP then calculated the cells in r²SCAN+rVV10 at one k-point, without spin. A cell counts as relaxed if no force is over 0.15 eV/Å. A learned potential proposes how the ions follow a strain or a field, and directions in which it slides are pinned. That can leave one cell's modulus a fifth too high. The moduli are Voigt's averages, an upper bound. Neighbours are counted within 0.4 Å of the sum of their covalent radii but not across four-membered rings, and their means are over the atoms other than hydrogen. The mean bond length averages each kind of bond's median, and leaves out bonds to hydrogen. The formation energy is from the elements' crystals and molecules, whose runs had their own cutoff and k-meshes, with no correction. The electrons' responses are plain r²SCAN's. The spectrum is of independent electrons on a finer mesh, with the empty bands raised by HSE06's shift. The index is at 633 nm, from ε∞ in a finite field, with that spectrum's dispersion. A defect's absorption can pull a cell's index below √ε∞.", "check_against_measurements": {"summary": "Against measurements on deposited films, at their measured densities, this method's mean error, and its root-mean-square error in a change, were: Young's modulus 15% high and 31% (9 cases, and 4 with no value); index 31% high and 76% (10 cases, and 7 with no value); dielectric constant κ 4% low and 23% (13 cases, and 1 with no value). Over amorphous materials of all sorts, they were 1% high and 2% for 50 bond lengths, and 1% high and 13% for 53 coordination numbers. The index did no better than predicting no change. No formation energy or thermal conductivity was compared.", "properties": {"Young's modulus": {"bar": "missed, with an error in a change of 31%, against a bar of 22% and 143% for predicting no change", "least_change_taken_as_resolved": "37%"}, "dielectric constant κ": {"bar": "missed, with an error in a change of 23%, against a bar of 15% and 40% for predicting no change", "least_change_taken_as_resolved": "27%"}, "mean bond length": {"bar": "missed, with an error in a change of 2.7% among films, against a bar of 2% and 22% for predicting no change", "least_change_taken_as_resolved": "4%"}, "mean coordination number": {"bar": "missed, with an error in a change of 13% (15% among films), against a bar of 10% and 69% for predicting no change", "least_change_taken_as_resolved": "17%"}}, "failed": {"refractive index": "an error in a change of 76%, against a bar of 3.5% and 18% for predicting no change"}}, "atoms_in_the_cell": {"B": 77, "C": 9, "H": 25, "N": 6}, "density_g_per_cm3": 2.464, "youngs_modulus_gpa": 356.196, "mean_coordination": 5.587, "mean_bond_length_angstrom": 1.71, "formation_energy_ev_per_atom": 0.198, "pressure_gpa": 22.72, "bulk_modulus_gpa": 243.063, "shear_modulus_gpa": 141.825, "hse06_gap_between_levels_at_gamma_ev": 0.738, "failures": ["It gave no response to a field. Its ε∞ was very uneven or far too large, as a level in the gap can make it, and is left out."], "structure_from_the_learned_potential": {"cubic_cell_side_angstrom": 8.91, "positions_angstrom": {"B": [[3.895, 5.796, 1.022], [7.974, 8.365, 8.876], [7.442, 8.453, 2.634], [2.426, 7.958, 8.801], [1.423, 0.379, 6.226], [7.91, 5.504, 8.643], [1.757, 1.03, 4.654], [2.267, 3.48, 0.239], [7.367, 5.402, 2.386], [3.122, 7.416, 5.035], [3.019, 8.433, 1.565], [2.617, 1.563, 6.968], [4.752, 7.817, 3.117], [5.843, 2.882, 4.929], [3.904, 5.735, 7.044], [8.751, 1.335, 1.378], [0.689, 2.929, 8.479], [0.958, 5.018, 6.545], [3.102, 3.554, 5.149], [6.38, 1.924, 7.064], [6.942, 7.034, 8.504], [3.159, 1.776, 4.761], [4.68, 4.124, 4.439], [0.377, 2.489, 2.522], [3.4, 2.391, 0.863], [2.516, 5.927, 6.03], [1.041, 6.618, 7.058], [3.996, 7.474, 0.551], [6.092, 7.231, 2.302], [0.864, 3.821, 1.213], [2.651, 5.57, 2.167], [3.464, 3.071, 3.652], [7.558, 2.352, 2.229], [6.652, 1.174, 3.028], [8.271, 7.841, 4.14], [1.228, 5.732, 1.384], [1.035, 3.308, 6.478], [4.192, 6.292, 5.466], [8.704, 0.533, 6.537], [5.634, 2.362, 8.8], [4.82, 0.789, 4.985], [7.913, 0.55, 3.946], [2.078, 7.716, 6.253], [1.821, 8.227, 4.563], [3.128, 8.062, 3.289], [7.237, 6.743, 3.388], [8.763, 4.236, 7.476], [5.97, 8.448, 5.825], [7.967, 1.532, 5.309], [5.411, 3.724, 1.108], [4.164, 1.874, 6.186], [6.669, 3.797, 2.244], [5.803, 7.794, 0.681], [0.637, 1.861, 5.695], [3.227, 6.38, 8.429], [5.334, 0.692, 6.757], [1.983, 2.61, 1.836], [6.386, 6.038, 0.988], [4.709, 7.954, 4.802], [8.725, 6.914, 8.22], [7.632, 8.722, 5.46], [8.684, 5.083, 1.421], [2.455, 5.147, 0.434], [5.752, 8.864, 2.114], [4.106, 0.42, 2.491], [1.485, 6.565, 8.799], [8.198, 3.92, 2.94], [8.252, 3.908, 0.148], [5.638, 6.667, 3.971], [6.958, 3.023, 0.766], [0.325, 1.7, 4.013], [4.603, 0.204, 0.865], [2.641, 8.856, 7.425], [7.006, 7.163, 5.078], [4.279, 1.702, 3.402], [8.438, 5.846, 6.86], [3.567, 6.941, 2.197]], "C": [[4.488, 3.43, 5.934], [8.25, 0.723, 7.991], [4.709, 4.362, 7.066], [2.088, 2.864, 7.599], [3.963, 0.93, 7.528], [4.343, 1.462, 8.895], [0.751, 7.304, 3.958], [1.881, 4.521, 5.361], [7.031, 2.64, 5.863]], "H": [[2.739, 3.719, 7.467], [5.45, 3.674, 2.518], [2.729, 4.941, 3.129], [1.013, 0.669, 3.659], [0.948, 7.112, 2.903], [4.399, 3.815, 7.95], [0.821, 6.293, 4.328], [1.999, 0.01, 1.11], [2.447, 3.241, 2.925], [8.447, 4.155, 4.077], [6.587, 1.759, 0.47], [1.147, 0.925, 8.693], [0.314, 8.145, 1.635], [7.306, 1.33, 7.959], [5.783, 4.533, 7.226], [5.941, 3.811, 4.086], [6.491, 5.482, 6.181], [7.626, 3.501, 6.158], [1.356, 4.591, 4.412], [6.341, 7.077, 7.481], [4.263, 3.156, 1.534], [5.145, 5.135, 8.61], [7.627, 5.237, 5.086], [4.708, 6.647, 6.713], [6.028, 2.941, 7.774]], "N": [[4.925, 5.532, 4.515], [8.391, 8.718, 1.456], [5.19, 5.137, 0.713], [0.285, 1.498, 8.83], [7.348, 5.9, 5.821], [5.622, 1.675, 4.031]]}}, "structure_relaxed_by_dft": {"cubic_cell_side_angstrom": 8.91, "positions_angstrom": {"B": [[3.862, 5.778, 1.049], [7.989, 8.345, 8.888], [7.439, 8.493, 2.632], [2.388, 7.986, 8.83], [1.477, 0.372, 6.179], [7.804, 5.621, 0.469], [1.798, 1.053, 4.653], [2.332, 3.468, 0.216], [7.401, 5.415, 2.363], [3.117, 7.4, 5.063], [3.014, 8.452, 1.55], [2.642, 1.549, 6.988], [4.731, 7.866, 3.16], [5.863, 2.884, 4.966], [3.889, 5.725, 7.061], [8.722, 1.396, 1.311], [0.668, 2.973, 8.377], [0.887, 5.007, 6.375], [3.141, 3.524, 5.153], [6.334, 1.993, 7.058], [6.986, 6.962, 8.604], [3.207, 1.772, 4.709], [4.71, 4.131, 4.45], [0.389, 2.518, 2.525], [3.393, 2.359, 0.852], [2.546, 5.898, 5.984], [1.027, 6.483, 7.072], [3.972, 7.463, 0.546], [6.018, 7.264, 2.311], [0.954, 3.855, 1.072], [2.693, 5.535, 2.225], [3.491, 3.102, 3.628], [7.585, 2.355, 2.215], [6.643, 1.189, 3.014], [8.286, 7.872, 4.094], [1.269, 5.794, 1.497], [1.048, 3.294, 6.511], [4.177, 6.285, 5.491], [8.734, 0.477, 6.517], [5.664, 2.352, 8.755], [4.83, 0.766, 4.981], [7.935, 0.607, 3.923], [1.987, 7.681, 6.275], [1.818, 8.235, 4.568], [3.075, 8.101, 3.268], [7.224, 6.774, 3.342], [8.713, 4.149, 7.323], [6.0, 8.491, 5.805], [7.995, 1.546, 5.305], [5.397, 3.681, 1.004], [4.151, 1.884, 6.168], [6.623, 3.78, 2.234], [5.806, 7.834, 0.682], [0.659, 1.831, 5.736], [3.13, 6.35, 8.432], [5.372, 0.709, 6.76], [1.962, 2.551, 1.792], [6.266, 6.052, 1.098], [4.752, 7.932, 4.847], [8.661, 6.753, 8.266], [7.67, 8.723, 5.442], [8.812, 4.952, 1.664], [2.428, 5.109, 0.502], [5.742, 8.905, 2.091], [4.065, 0.456, 2.473], [1.414, 6.559, 8.882], [8.14, 3.925, 2.975], [8.223, 3.99, 0.07], [5.608, 6.658, 3.924], [7.02, 3.009, 0.733], [0.392, 1.737, 4.016], [4.589, 0.216, 0.842], [2.658, 8.814, 7.407], [7.005, 7.213, 5.032], [4.314, 1.751, 3.376], [8.418, 5.783, 6.756], [3.532, 6.963, 2.21]], "C": [[4.545, 3.43, 5.936], [8.283, 0.665, 7.968], [4.724, 4.359, 7.087], [2.14, 2.867, 7.603], [3.995, 0.902, 7.496], [4.346, 1.467, 8.865], [0.77, 7.319, 3.891], [1.894, 4.467, 5.306], [7.074, 2.649, 5.892]], "H": [[2.759, 3.728, 7.379], [5.466, 3.709, 2.592], [2.86, 4.88, 3.158], [1.083, 0.714, 3.635], [0.966, 7.202, 2.815], [4.397, 3.802, 7.959], [0.844, 6.286, 4.213], [1.975, 8.832, 0.988], [2.465, 3.227, 2.87], [8.306, 4.132, 4.133], [6.653, 1.767, 0.339], [1.182, 0.987, 8.678], [0.347, 8.245, 1.658], [7.298, 1.18, 7.895], [5.799, 4.531, 7.26], [5.999, 3.802, 4.123], [6.377, 5.726, 6.333], [7.635, 3.566, 6.167], [1.401, 4.497, 4.333], [6.337, 6.821, 7.623], [4.287, 3.138, 1.515], [5.12, 5.231, 8.597], [7.315, 5.206, 5.128], [4.692, 6.649, 6.784], [6.098, 3.01, 7.776]], "N": [[4.918, 5.537, 4.511], [8.398, 8.768, 1.438], [5.149, 5.131, 0.699], [0.298, 1.524, 8.778], [7.241, 5.94, 5.837], [5.628, 1.677, 4.05]]}}, "run_times": ["melt and quenches on learned NEPs in LAMMPS, and an anneal on PET-MAD-S 1.6, 6 runs (115 to 120 atoms): 7,646 to 8,098 s each on 4 vCPUs (AMD EPYC).", "r²SCAN+rVV10 relaxation in VASP, 6 runs (115 to 120 atoms): 381 to 2,119 s each on 16 vCPUs (AMD EPYC, Intel Xeon).", "r²SCAN response to a field in VASP, 3 runs (115 to 120 atoms): 812 to 1,172 s each on 16 vCPUs (AMD EPYC).", "r²SCAN+rVV10 force constants in VASP, with no result: 326 s on 16 vCPUs (AMD EPYC).", "r²SCAN+rVV10 elastic constants in VASP, 6 runs (115 to 120 atoms): 692 to 1,426 s each on 16 vCPUs (AMD EPYC, Intel Xeon).", "HSE06 levels in VASP, 4 runs (115 to 120 atoms): 47 to 66 s each on 16 vCPUs (AMD EPYC, Intel Xeon).", "r²SCAN optical spectrum in VASP, 4 runs (115 to 120 atoms): 139 to 281 s each on 16 vCPUs (AMD EPYC, Intel Xeon).", "r²SCAN+rVV10 force constants in VASP, 2 runs (117 to 120 atoms): 461 to 681 s each on 16 vCPUs (AMD EPYC).", "r²SCAN response to a field in VASP, with no result: 2,628 s on 16 vCPUs (AMD EPYC)."]}